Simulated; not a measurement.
{"material": "amorphous Ge₂₉Ga₂₆Si₁₄Te₃₁", "family": "selector and phase-change alloys", "design": {"base": "Ge", "second": "Te", "second_percent": 31, "third": "Si", "third_percent": 14, "fourth": "Ga", "fourth_percent": 26}, "nominal_atomic_percent": {"Ga": 26.0, "Ge": 29.0, "Si": 14.0, "Te": 31.0}, "method": "One cell of this glass, which learned potentials quenched from the melt and DFT then relaxed. One cell's values scatter about the glass's. The melts were cooled under a load, which was chosen to bring six trial glasses near their measured densities. So fast a quench leaves more disorder than a real glass has, and the composition may really crystallise or unmix. The cells were relaxed in r²SCAN+rVV10 at one k-point, without spin, first by VASP and then more tightly by our DFT code, which moved this cell's atoms by up to 0.08 Å. The density, the neighbours, the spectrum and HSE06's levels are our DFT code's, of the cells as it left them. The moduli, the formation energy and any dielectric constant are VASP's, of the cells as VASP had left them. A cell counts as relaxed if no force is over 0.15 eV/Å. A learned potential proposes how the ions follow a strain or a field, and directions in which it slides are pinned. That can leave one cell's modulus a fifth too high. The moduli are Voigt's averages, an upper bound. Neighbours are counted within 0.4 Å of the sum of their covalent radii but not across four-membered rings, and their means are over the atoms. The mean bond length averages each kind of bond's median. The formation energy is from the elements' crystals and molecules, whose runs had their own cutoff and k-meshes, with no correction. The electrons' responses are plain r²SCAN's. The spectrum is our DFT code's, of independent electrons on a 2×2×2 mesh, with the empty bands raised by HSE06's shift. Tauc's line is fitted where α is 100,000 to 400,000 per cm. The index is at 1550 nm, from that spectrum alone. The index leaves out the defects' absorption, below the Tauc gap or under 0.25 eV in r²SCAN. From that cut up to the foot of the range of Tauc's fit, or to 0.2 eV above the cut if that is higher, ε₂ is capped by a curve of Tauc's form, (1 − cut/E)², which is scaled to meet the spectrum there, so that ε₂ falls to zero with no step. That shape is a choice. The cut, and the share of ε₂ that the cap keeps, are the whole glass's. A nearly gapless cell's index can be a fifth from the others'. In plain r²SCAN this cell's gap is 0.37 eV at Γ, but 0.01 eV on the spectrum's mesh, so a gap at Γ overstates its band gap.", "check_against_measurements": {"summary": "Against measurements on chalcogenide films and glasses, this method's mean error, and its root-mean-square error in a change, were: density 3% low and 4% (32 cases, and 1 with no value); Young's modulus 14% low and 20% (32 cases); index 7% high and 11% (18 cases); dielectric constant κ 4% high and 24% (8 cases, and 2 with no value); Tauc gap 22% low and 29% (27 cases). Over amorphous materials of all sorts, they were 1% high and 2% for 50 bond lengths, and 1% high and 13% for 53 coordination numbers. Between like materials the Tauc gap did no better than predicting no change. There were too few cases to judge dielectric constant κ. No formation energy or thermal conductivity was compared. The check didn't have the cap on the spectrum, or our DFT code's relaxation, spectra and levels, so the errors with those are untested.", "properties": {"density": {"bar": "met", "least_change_taken_as_resolved": "10%"}, "Young's modulus": {"bar": "missed, with an error in a change of 20%, against a bar of 13% and 44% for predicting no change", "least_change_taken_as_resolved": "22%"}, "refractive index": {"bar": "missed, with an error in a change of 11%, against a bar of 3.5% and 22% for predicting no change", "least_change_taken_as_resolved": "13%"}, "mean bond length": {"bar": "missed, with an error in a change of 2.7% among films, against a bar of 2% and 22% for predicting no change", "least_change_taken_as_resolved": "4%"}, "mean coordination number": {"bar": "missed, with an error in a change of 13% (15% among films), against a bar of 10% and 69% for predicting no change", "least_change_taken_as_resolved": "17%"}}, "failed": {"Tauc gap, between like materials": "an error in a change of 29%, against a bar of 9% and 24% for predicting no change"}}, "atoms_in_the_cell": {"Ga": 26, "Ge": 29, "Si": 14, "Te": 31}, "density_g_per_cm3": 5.074, "youngs_modulus_gpa": null, "mean_coordination": 3.64, "mean_bond_length_angstrom": 2.556, "formation_energy_ev_per_atom": -0.034, "refractive_index": 4.055, "tauc_gap_ev": 0.76, "bulk_modulus_gpa": null, "shear_modulus_gpa": null, "hse06_gap_between_levels_at_gamma_ev": 0.476, "failures": ["It gave no response to a field. As VASP had left it, its gap in r²SCAN is under 0.25 eV, which is too narrow for a finite field."], "structure_from_the_learned_potential": {"cubic_cell_side_angstrom": 13.968, "positions_angstrom": {"Ga": [[8.771, 9.088, 2.537], [10.587, 4.849, 0.001], [4.087, 9.366, 6.774], [6.647, 11.11, 8.235], [1.145, 2.032, 3.277], [13.846, 8.667, 10.261], [7.195, 13.371, 2.34], [6.678, 5.151, 2.666], [13.175, 6.925, 4.695], [3.99, 4.455, 13.607], [13.064, 10.214, 3.312], [3.63, 0.412, 0.708], [0.364, 6.373, 13.011], [5.771, 2.208, 11.394], [9.263, 4.919, 4.986], [6.487, 6.979, 7.671], [7.111, 8.695, 4.252], [13.72, 13.38, 1.238], [11.889, 4.875, 10.119], [10.587, 11.845, 0.475], [2.579, 6.171, 8.114], [4.721, 1.913, 2.47], [10.759, 8.61, 7.405], [0.504, 11.822, 6.832], [10.436, 12.309, 5.255], [11.521, 1.779, 6.352]], "Ge": [[8.872, 0.008, 9.506], [6.714, 0.067, 10.655], [7.105, 2.683, 13.417], [4.165, 2.505, 7.984], [8.846, 10.985, 12.957], [7.142, 12.868, 12.781], [9.866, 10.605, 10.72], [3.284, 2.76, 11.663], [0.855, 8.052, 8.068], [0.699, 2.994, 1.012], [8.765, 4.199, 12.444], [13.434, 2.52, 4.968], [12.785, 7.232, 7.037], [12.528, 3.247, 13.68], [5.397, 9.013, 0.298], [7.586, 6.14, 11.349], [5.698, 0.807, 7.099], [8.09, 1.41, 7.613], [10.599, 11.061, 7.295], [12.353, 0.587, 8.416], [8.113, 0.609, 0.306], [2.646, 3.993, 6.732], [11.924, 7.186, 10.857], [10.918, 1.16, 10.333], [12.62, 4.954, 7.81], [9.984, 3.406, 10.422], [7.198, 5.166, 9.055], [10.633, 4.032, 6.765], [3.517, 5.051, 10.261]], "Si": [[0.62, 1.483, 8.308], [5.412, 13.08, 8.865], [4.967, 12.5, 13.761], [8.871, 3.639, 8.329], [5.409, 3.763, 9.57], [10.49, 0.233, 0.194], [8.923, 11.691, 8.815], [0.35, 3.41, 7.003], [2.018, 1.722, 13.417], [12.54, 12.135, 8.259], [5.713, 3.638, 1.119], [2.626, 1.535, 9.597], [11.885, 1.178, 12.546], [1.69, 9.723, 6.529]], "Te": [[3.107, 13.001, 9.948], [3.148, 3.632, 4.016], [6.842, 4.03, 5.048], [0.246, 13.962, 12.596], [4.313, 10.656, 12.237], [6.058, 10.753, 5.584], [5.282, 7.395, 2.896], [9.297, 5.589, 2.36], [13.028, 10.882, 0.723], [11.808, 1.017, 2.176], [8.618, 7.465, 6.091], [1.778, 0.137, 6.478], [5.417, 8.974, 9.125], [12.823, 4.674, 3.503], [13.947, 4.169, 11.572], [5.549, 0.207, 4.332], [12.558, 11.112, 10.632], [5.418, 11.254, 1.956], [4.362, 6.817, 6.128], [9.327, 11.734, 2.866], [11.279, 8.368, 3.315], [1.248, 8.778, 4.101], [1.542, 8.486, 12.223], [8.15, 8.626, 13.906], [9.647, 8.114, 9.917], [4.927, 6.466, 12.11], [9.334, 0.758, 5.29], [1.936, 13.476, 2.635], [1.831, 5.396, 0.999], [11.802, 7.222, 13.52], [13.016, 12.457, 4.614]]}}, "structure_relaxed_by_dft": {"cubic_cell_side_angstrom": 13.935, "positions_angstrom": {"Ga": [[8.878, 8.18, 2.251], [10.633, 4.84, 13.882], [4.125, 9.481, 6.71], [6.695, 11.054, 8.224], [1.167, 2.024, 3.272], [13.761, 8.666, 10.11], [7.308, 13.337, 2.472], [6.516, 5.237, 2.662], [13.202, 6.929, 4.607], [3.993, 4.472, 13.533], [13.107, 10.264, 3.305], [3.616, 0.517, 0.748], [0.335, 6.178, 12.873], [5.821, 2.198, 11.34], [9.166, 5.048, 5.116], [6.511, 7.116, 7.701], [7.198, 8.757, 3.993], [13.656, 13.377, 1.24], [11.884, 4.861, 10.035], [10.446, 11.742, 0.657], [2.626, 6.173, 8.038], [4.709, 1.987, 2.506], [10.83, 8.609, 7.355], [0.498, 11.829, 6.831], [10.405, 12.276, 5.204], [11.494, 1.75, 6.31]], "Ge": [[8.89, 0.021, 9.52], [6.716, 0.04, 10.62], [7.098, 2.68, 13.393], [4.186, 2.493, 7.917], [8.805, 10.893, 12.983], [7.02, 12.713, 12.739], [9.84, 10.593, 10.73], [3.302, 2.784, 11.588], [0.936, 8.092, 7.976], [0.7, 2.976, 1.017], [8.78, 4.182, 12.42], [13.407, 2.464, 4.947], [12.841, 7.24, 6.965], [12.449, 3.138, 13.741], [5.316, 9.164, 0.483], [7.561, 5.977, 11.231], [5.775, 0.818, 7.115], [8.149, 1.41, 7.596], [10.587, 11.047, 7.273], [12.331, 0.611, 8.398], [7.985, 0.538, 0.308], [2.661, 4.008, 6.697], [11.9, 7.16, 10.777], [10.926, 1.161, 10.334], [12.651, 4.971, 7.748], [9.979, 3.415, 10.373], [7.186, 5.153, 8.875], [10.678, 4.025, 6.71], [3.57, 5.059, 10.209]], "Si": [[0.643, 1.492, 8.311], [5.436, 13.016, 8.81], [4.84, 12.529, 13.806], [8.902, 3.641, 8.257], [5.458, 3.741, 9.529], [10.376, 0.155, 0.25], [8.942, 11.674, 8.82], [0.386, 3.378, 6.963], [2.0, 1.763, 13.329], [12.513, 12.135, 8.251], [5.7, 3.653, 1.103], [2.694, 1.478, 9.554], [11.801, 1.091, 12.572], [1.731, 9.791, 6.47]], "Te": [[3.177, 12.938, 10.007], [3.066, 3.777, 3.991], [6.717, 4.15, 5.049], [0.254, 13.916, 12.574], [3.376, 10.656, 13.022], [6.192, 10.744, 5.54], [5.069, 7.529, 2.828], [9.238, 5.454, 2.331], [12.947, 10.865, 0.724], [11.713, 1.029, 2.193], [8.616, 7.592, 6.081], [1.867, 0.132, 6.529], [5.342, 9.033, 9.162], [12.801, 4.655, 3.486], [13.842, 3.968, 11.515], [5.5, 0.25, 4.37], [12.521, 11.116, 10.64], [5.409, 11.391, 2.081], [4.444, 6.935, 6.141], [9.176, 11.455, 3.011], [11.274, 8.472, 3.517], [1.327, 8.839, 4.048], [1.614, 8.136, 11.913], [8.061, 8.421, 13.618], [9.625, 8.089, 9.88], [4.967, 6.49, 12.047], [9.304, 0.767, 5.245], [1.942, 13.433, 2.598], [1.82, 5.394, 0.939], [11.843, 7.209, 13.472], [12.992, 12.495, 4.632]]}}, "structure_as_vasp_had_left_it": {"cubic_cell_side_angstrom": 13.954, "positions_angstrom": {"Ga": [[8.887, 8.195, 2.262], [10.64, 4.85, 13.895], [4.136, 9.49, 6.716], [6.696, 11.062, 8.242], [1.17, 2.026, 3.276], [13.785, 8.673, 10.124], [7.325, 13.357, 2.477], [6.526, 5.243, 2.673], [13.225, 6.934, 4.616], [3.993, 4.477, 13.557], [13.124, 10.276, 3.311], [3.625, 0.516, 0.745], [0.332, 6.197, 12.898], [5.826, 2.203, 11.36], [9.177, 5.051, 5.119], [6.517, 7.12, 7.705], [7.209, 8.77, 4.003], [13.676, 13.399, 1.248], [11.891, 4.866, 10.046], [10.473, 11.763, 0.658], [2.627, 6.178, 8.045], [4.714, 1.986, 2.512], [10.847, 8.619, 7.365], [0.5, 11.848, 6.839], [10.419, 12.292, 5.209], [11.505, 1.75, 6.32]], "Ge": [[8.901, 0.019, 9.528], [6.725, 0.044, 10.634], [7.108, 2.691, 13.415], [4.19, 2.496, 7.927], [8.831, 10.913, 12.999], [7.054, 12.742, 12.759], [9.859, 10.609, 10.74], [3.297, 2.786, 11.602], [0.94, 8.102, 7.987], [0.698, 2.982, 1.021], [8.782, 4.199, 12.433], [13.426, 2.457, 4.953], [12.859, 7.247, 6.976], [12.464, 3.151, 13.759], [5.341, 9.172, 0.492], [7.57, 6.008, 11.249], [5.778, 0.814, 7.127], [8.155, 1.412, 7.604], [10.599, 11.058, 7.277], [12.345, 0.608, 8.411], [8.007, 0.551, 0.316], [2.659, 4.008, 6.705], [11.916, 7.17, 10.791], [10.939, 1.161, 10.351], [12.666, 4.973, 7.757], [9.986, 3.417, 10.389], [7.191, 5.164, 8.894], [10.686, 4.028, 6.718], [3.564, 5.07, 10.228]], "Si": [[0.642, 1.491, 8.32], [5.436, 13.033, 8.829], [4.873, 12.546, 13.821], [8.907, 3.645, 8.27], [5.454, 3.752, 9.543], [10.4, 0.165, 0.255], [8.953, 11.687, 8.83], [0.382, 3.375, 6.974], [1.995, 1.766, 13.345], [12.527, 12.148, 8.264], [5.707, 3.659, 1.108], [2.69, 1.481, 9.563], [11.817, 1.099, 12.593], [1.737, 9.803, 6.477]], "Te": [[3.173, 12.959, 10.02], [3.072, 3.781, 3.995], [6.724, 4.152, 5.061], [0.25, 13.937, 12.592], [3.447, 10.658, 13.002], [6.204, 10.759, 5.549], [5.075, 7.54, 2.84], [9.25, 5.46, 2.334], [12.98, 10.881, 0.725], [11.733, 1.036, 2.201], [8.628, 7.599, 6.086], [1.868, 0.136, 6.533], [5.341, 9.034, 9.174], [12.818, 4.656, 3.492], [13.862, 3.986, 11.532], [5.504, 0.239, 4.373], [12.544, 11.13, 10.652], [5.419, 11.407, 2.082], [4.449, 6.942, 6.139], [9.191, 11.461, 3.011], [11.297, 8.474, 3.512], [1.33, 8.851, 4.057], [1.605, 8.168, 11.951], [8.07, 8.438, 13.636], [9.638, 8.102, 9.888], [4.966, 6.5, 12.073], [9.31, 0.765, 5.247], [1.948, 13.447, 2.6], [1.82, 5.406, 0.947], [11.85, 7.226, 13.492], [13.01, 12.513, 4.634]]}}, "notes_on_the_results": {"why_null": "Values of youngs_modulus_gpa, bulk_modulus_gpa and shear_modulus_gpa that aren't known to be sound are left out."}, "run_times": ["melt and quench on a learned NEP in LAMMPS, and an anneal on PET-MAD-S 1.6, 6 runs (100 atoms): 789 to 1,217 s each on 4 vCPUs (AMD EPYC, Intel Xeon).", "r²SCAN+rVV10 relaxation in our DFT code, 6 runs (100 atoms): 52 to 102 s each on 8 vCPUs (AMD EPYC).", "r²SCAN optical spectrum and HSE06 levels in our DFT code, 6 runs (100 atoms): 93 to 179 s each on 16 vCPUs (AMD EPYC, Intel Xeon)."]}